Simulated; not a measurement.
{"formula": "C10H8Cl2N2OPb", "space_group": "C2", "property": "orbital make-up of the electronic states", "method": {"name": "r²SCAN+rVV10, with Löwdin's projections of the states", "program": "our DFT code", "known_error": "In our tests on 61 crystals, our DFT code and VASP agreed within 0.05 eV on a centre and 1 point on a share nine times in ten, but another choice of orbitals often changes a share by 10 to 60% of itself, and typically moves a centre by 0.1 eV, or by 0.3 for an early metal's d and 0.7 for a metal's p."}, "notes": ["Our DFT code projects the states on free atoms' orbitals, made orthogonal by Löwdin's method, and our own script averages over energy, so counts and shares are approximate.", "A shell's centre is the mean energy of the middle 80% of its filled states, over all its element's atoms, and its marks are the means around their 10% and 90% points. Its count includes its share of the bonds, so a formally empty shell has one too.", "What a shell has below the lowest energy that is counted, as in the 2s bands of N, O and F, is left out, so its count can be short.", "Energies are from the valence-band top, and states are counted down to −12 eV, or −17 for Pb 6s. A shell may have gaps between its marks, so its centre is a mean and needn't be a level. Weight in a distant band can pull a mark far out, and the centre too.", "The shares of the highest filled and the lowest empty state are means over any states that are degenerate with them. Those within 0.3 eV can differ, since a flatter band nearby can outweigh that state.", "The rest of the states lies in shells that aren't named, such as most elements' outer s, or in no orbital, as between the atoms.", "These states are calculated without spin–orbit coupling, which would split Pb 6p.", "The remaining notes are on the crystal's structure and ground state.", "The gap in r²SCAN+rVV10 is typically 20 to 30% too narrow, by our tests."], "values": {"filled_shells": {"N 2p": {"electrons_per_atom": 2.9, "centre_eV": -5.21, "lower_mark_eV": -9.3, "upper_mark_eV": -1.3}, "H 1s": {"electrons_per_atom": 0.7, "centre_eV": -6.14, "lower_mark_eV": -9.8, "upper_mark_eV": -3.6}, "Pb 6s": {"electrons_per_atom": 2.0, "centre_eV": -5.66, "lower_mark_eV": -8.5, "upper_mark_eV": -0.2}, "Pb 6p": {"electrons_per_atom": 1.0, "centre_eV": -2.67, "lower_mark_eV": -5.8, "upper_mark_eV": -1.8}, "C 2p": {"electrons_per_atom": 2.8, "centre_eV": -5.18, "lower_mark_eV": -9.7, "upper_mark_eV": -1.5}, "O 2p": {"electrons_per_atom": 4.5, "centre_eV": -2.94, "lower_mark_eV": -8.0, "upper_mark_eV": -0.5}, "Cl 3p": {"electrons_per_atom": 5.5, "centre_eV": -1.75, "lower_mark_eV": -3.0, "upper_mark_eV": -0.8}}, "shares_within_0.3_eV_of_the_valence_band_top_percent": {"Cl 3p": 39, "Pb 6s": 17, "O 2p": 15, "C 2p": 14, "N 2p": 10, "H 1s": 1, "the rest": 4}, "shares_within_0.3_eV_of_the_conduction_band_bottom_percent": {"C 2p": 63, "N 2p": 25, "O 2p": 7, "Pb 6p": 2, "Cl 3p": 1, "the rest": 3}, "shares_of_the_highest_filled_state_percent": {"Cl 3p": 37, "O 2p": 24, "C 2p": 18, "Pb 6s": 16, "N 2p": 4, "the rest": 2}, "shares_of_the_lowest_empty_state_percent": {"C 2p": 65, "N 2p": 24, "O 2p": 6, "Pb 6p": 2, "the rest": 3}}, "structure": {"cell": {"a": 16.554, "b": 3.995, "c": 17.797, "beta": 94.62}, "sites": [["N", "4c", 0.1162, 0, 0.4104], ["N", "4c", 0.1688, 0.0052, 0.8957], ["H", "4c", 0.04, 0.7476, 0.332], ["H", "4c", 0.077, 0.1883, 0.8219], ["H", "4c", 0.1186, 0.8704, 0.2252], ["H", "4c", 0.1392, 0.9753, 0.7084], ["H", "4c", 0.1668, 0.0767, 0.1405], ["H", "4c", 0.1992, 0.2623, 0.4799], ["H", "4c", 0.213, 0.911, 0.6208], ["H", "4c", 0.2366, 0.3041, 0.0355], ["Pb", "2a", 0, 0.0919, 0], ["Pb", "2b", 0, 0.8841, 0.5], ["C", "4c", 0.0953, 0.8948, 0.3402], ["C", "4c", 0.1402, -0.0342, 0.2801], ["C", "4c", 0.1331, 0.0477, 0.825], ["C", "4c", 0.1696, 0.9276, 0.7636], ["C", "4c", 0.1846, 0.1777, 0.4224], ["C", "4c", 0.2109, 0.1571, 0.2915], ["C", "4c", 0.2236, 0.2059, 0.1533], ["C", "4c", 0.2334, 0.2603, 0.3655], ["C", "4c", 0.2386, 0.8288, 0.9067], ["C", "4c", 0.2439, 0.7588, 0.7725], ["O", "4c", 0.1385, 0.1428, 0.9538], ["Cl", "4c", 0.0395, 0.5983, 0.1137], ["Cl", "4c", 0.0824, 0.355, 0.595]], "relaxed_in": "r²SCAN+rVV10", "starting_structure": "a measured one from the Crystallography Open Database"}, "ground_state": {"method": "r²SCAN+rVV10", "program": "our DFT code", "energy_above_hull_meV_per_atom": 278, "magnetic_order": "none"}, "run_times": {"this_property": ["Our DFT code, r²SCAN+rVV10 single point with density of states (48 atoms, 147 k-points, 784-point k-mesh for the density of states): 5.6 min on 16 vCPUs (AMD EPYC)."]}}